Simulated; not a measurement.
{"property": "XPS core-level shifts at a defect", "host": "rutile SnO₂", "formula": "SnO2", "space_group": "P4_2/mnm", "defect": "Ta on a site of Sn", "symbol": "Ta_Sn(+1)", "charge": 1, "series": ["Core-level shifts of the host's atoms around a guest on a site of Sn in rutile SnO₂"], "method": "Every value is calculated by DFT, and not measured, in the plane-wave PAW program VASP 6.6.1. The cell has 120 sites, on a lattice from r²SCAN in our DFT code, with one mean-value k-point, a cutoff of 410 eV and the PAW files O, Sn_d and Ta_pv. The start is the lowest state of this charge in an earlier search of many sites, shapes and spins, in r²SCAN and HSE06. Its relaxation is in the meta-GGA r²SCAN, as a closed shell. That state's bonds, charges and core levels are used to choose at most three atoms, within 5.5 Å of the defect. On that structure, r²SCAN, the screened hybrid HSE06 and the GGA PBEsol give each one's binding energy as the difference of two total energies (ΔSCF), without and with a whole core hole. Its electron leaves the cell, the valence electrons relax, and the atoms and the other core electrons are held. The hole has no spin, and there is no spin–orbit coupling. Such an energy holds a constant of the PAW file, so only its shift is given, from a reference in the same supercell. Our own code aligns each cell with the perfect one by its far atoms' core levels, and takes out the potential of a charged defect's images, as Kumagai and Oba's point charges (Phys. Rev. B 89, 195205) in the crystal's calculated static permittivity. Bader charges are from critic2, with the smooth valence density summed in the whole density's basins, so they can differ from all-electron ones. The warm-ups start from neutral atoms' density, which in a charged cell draws a harmless warning from VASP's mixer (BRMIX).", "definitions": "A positive shift is to a higher binding energy. It's that between two peaks of one sample, with one Fermi level, in the limit of few defects. A defect that moves the Fermi level also moves all the peaks together, which isn't counted. A charged defect's own potential is counted, with no screening by free carriers or by a nearby defect of the other sign. The initial-state part is from the Kohn–Sham core level in the ground state, and the screening part is the rest, which is negative where the electrons screen the hole better than at the reference. The final state is the one that an SCF with a closed shell reached, and there are no satellites, widths or intensities. Few atoms lie beside a dilute defect, so a shift doesn't show that its peak could be seen. A small v is a vacancy.", "lab_check": "This method missed its lab check, whose mark was a mean miss of 25%. On 36 shifts of a host's atom with one or two known bonds changed, r²SCAN's mean miss was 0.63 eV, or 56% of the measured shifts' mean size (59% in HSE06 and 52% in PBEsol). Of the 34 that were measured at 0.3 eV or more, it gave 33 the right sign and 1 almost no shift, but it gave the smaller shift of Si–H in silicon the wrong sign. All are lines of O, C, Si, Ge or As, so no metal's line was checked, and none was measured at a lone defect in a bulk crystal. They are of the same bond at a surface, at an interface or in a film, where its strain, screening and charge differ. Our shift was too large in 13 of the 14 where our defect was charged (mostly O–H), and too small in 15 of the 22 where it was neutral. On 6 shifts between two forms of a guest, mostly in heavily doped or implanted samples, r²SCAN's mean miss was 2.55 eV (89%), with every sign right. Most of that miss is from two shifts in SiO₂ between forms of opposite charge, which it made about 2.5 times too large.", "known_error": "In our tests in r²SCAN, a cell about twice as large moved 35 shifts at 16 charged defects by a mean 0.02 eV (1.5% of their mean size) and at most 0.08, and 12 shifts at 6 neutral ones by a mean 0.04 eV (6%) and at most 0.15, at a deep defect in silicon. A cutoff of 600 eV with harder PAW files for the light elements moved 20 shifts by a mean 0.01 eV (0.7%). Like atoms' core levels in the perfect cells differ by up to 0.04 eV, and mostly by under 0.01, so a shift of under 0.1 eV means little. Searching 61 defects again, with three times the random moves, found a lower state at 7 of their 183 stable charges (4%).", "notes": ["Ta's own line isn't given, as this defect is the reference for Ta's other forms in this crystal."], "lines": [{"line": "O 1s", "atom": "O2", "which": "the O whose bonds the defect changes most, or one of several such, which is on or near a site of its own, 2.0 Å from the nearest part of the defect", "neighbours_in_r²SCAN": "1 Ta at 2.00 Å and 2 Sn at 2.11 to 2.12 Å", "Bader_charge_in_r²SCAN_e": -1.26, "against": "the line of O in the perfect crystal", "shift_eV": {"r²SCAN": 0.54, "HSE06": 0.56, "PBEsol": 0.51}, "agreement_between_methods": "The three methods agree on the sign. They span 0.05 eV, or 9% of their mean size.", "parts_in_r²SCAN_eV": {"initial_state": 0.66, "screening": -0.12}, "alignment_and_images_included_in_r²SCAN_eV": 0.21, "reference_sites_in_r²SCAN": [{"neighbours": "3 Sn at 2.06 to 2.07 Å", "Bader_charge_e": -1.29}]}, {"line": "Sn 3d", "atom": "Sn8", "which": "of the Sn at and around the defect, the one with the largest initial-state shift, which is on or near a site of its own, 3.2 Å from the nearest part of the defect", "neighbours_in_r²SCAN": "6 O at 2.04 to 2.12 Å", "Bader_charge_in_r²SCAN_e": 2.58, "against": "the line of Sn in the perfect crystal", "shift_eV": {"r²SCAN": 0.52, "HSE06": 0.53, "PBEsol": 0.49}, "agreement_between_methods": "The three methods agree on the sign. They span 0.04 eV, or 8% of their mean size.", "parts_in_r²SCAN_eV": {"initial_state": 0.55, "screening": -0.03}, "alignment_and_images_included_in_r²SCAN_eV": 0.2, "reference_sites_in_r²SCAN": [{"neighbours": "6 O at 2.06 to 2.07 Å", "Bader_charge_e": 2.58}]}], "structure_in_r²SCAN": {"shape": "One Ta lies on a 6-fold site of Sn, with 6 O at 2.00 to 2.01 Å.", "largest_force_eV_per_Å": 0.02, "triplet_above_the_closed_shell_at_this_structure_and_k_point_eV": 2.68, "nearest_and_most_shifted_atoms": {"columns": "atom, x, y and z (Å from the defect's middle), Bader charge (e), and initial-state shift (eV; O 1s and Sn 3d) from its own site in the perfect crystal, or for one of the defect's own atoms from its reference", "rows": ["Ta1 0.000 0.000 0.000 +2.98 –", "O2 -0.911 0.909 -1.525 -1.26 +0.66", "O3 0.912 -0.909 -1.525 -1.26 +0.66", "O4 -0.911 0.909 1.526 -1.26 +0.66", "O5 0.911 -0.909 1.526 -1.26 +0.66", "O6 -1.415 -1.421 0.001 -1.27 +0.59", "O7 1.416 1.422 0.001 -1.27 +0.59", "Sn8 0.001 0.000 -3.209 +2.58 +0.55", "Sn9 0.001 0.000 3.210 +2.58 +0.55", "O10 -3.310 1.461 0.001 -1.28 +0.30", "O11 1.463 -3.310 0.001 -1.28 +0.30", "O12 -1.461 3.310 0.001 -1.28 +0.30", "O13 3.311 -1.460 0.001 -1.28 +0.30", "Sn14 -2.386 -2.390 -1.602 +2.58 +0.35", "Sn15 2.387 2.391 -1.602 +2.58 +0.35", "Sn16 -2.386 -2.391 1.604 +2.58 +0.35"]}, "primitive_cell_Å": ["0.0000 0.0000 3.2007", "4.7596 0.0000 0.0000", "0.0000 4.7596 0.0000"], "supercell_matrix": [[-2, 2, -1], [2, -1, -2], [-2, -2, 1]], "nearest_image_Å": 12.4}, "run_times": ["r²SCAN relaxation in VASP, with core levels and a triplet's single point (120 atoms): 501 s on 16 vCPUs (AMD EPYC).", "r²SCAN relaxation of the perfect cell in VASP, with core levels (120 atoms): 275 s on 16 vCPUs (AMD EPYC).", "r²SCAN single point in VASP, and its Bader charges in critic2, 2 runs (120 atoms): 169 to 314 s each on 16 vCPUs (AMD EPYC).", "r²SCAN single points without a core hole and with each, in VASP, from a semilocal warm-up, 3 runs (120 atoms): 376 to 394 s each on 16 vCPUs (AMD EPYC).", "HSE06 single point without a core hole, in VASP, from a semilocal warm-up, 2 runs (120 atoms): 693 to 723 s each on 16 vCPUs (AMD EPYC, Intel Xeon).", "HSE06 single point with a core hole, in VASP, from a semilocal warm-up, 4 runs (120 atoms): 743 to 1,626 s each on 16 vCPUs (AMD EPYC).", "PBEsol single points without a core hole and with each, in VASP, from a semilocal warm-up, 3 runs (120 atoms): 220 to 341 s each on 16 vCPUs (AMD EPYC).", "PBEsol single point without a core hole, in VASP, from a semilocal warm-up (120 atoms): 95 s on 16 vCPUs (Intel Xeon)."]}